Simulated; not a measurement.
{"formula": "TbCoSn", "space_group": "Pnma", "property": "orbital make-up of the electronic states", "method": {"name": "r²SCAN, with Löwdin's projections of the states", "program": "our DFT code", "known_error": "In our tests on 61 crystals, our DFT code and VASP agreed within 0.05 eV on a centre and 1 point on a share nine times in ten, but another choice of orbitals often changes a share by 10 to 60% of itself, and typically moves a centre by 0.1 eV, or by 0.3 for an early metal's d and 0.7 for a metal's p."}, "notes": ["Our DFT code projects the states on free atoms' orbitals, made orthogonal by Löwdin's method, and our own script averages over energy, so counts and shares are approximate.", "A shell's centre is the mean energy of the middle 80% of its filled states, over all its element's atoms, and its marks are the means around their 10% and 90% points. Its count includes its share of the bonds, so a formally empty shell has one too.", "Energies are from the Fermi level, and states are counted down to −12 eV, or −17 for Tb 5d, Sn 5s and Sn 5p. A shell may have gaps between its marks, so its centre is a mean and needn't be a level. Weight in a distant band can pull a mark far out, and the centre too.", "Densities of states are of both spins, and are converged to about 5%, except beside narrow peaks and in dips. Those at the Fermi level are averaged over about 0.1 eV, so beside a steep edge they take in its tail.", "The rest of the states lies in shells that aren't named, such as most elements' outer s, or in no orbital, as between the atoms. Most metals' empty p shells aren't projected on, so their neighbours' counts and shares take in part of that weight.", "The d shell of Tb is wide enough to take in part of the neighbours' states, so its weight in the filled states and at the Fermi level can be too high.", "These states are calculated without spin–orbit coupling, which would split Sn 5p.", "The remaining notes are on the crystal's structure and ground state.", "A real form can lie above another if it is made at high pressure or temperature. DFT can also misrank two forms, as r²SCAN puts rutile above anatase, and hcp Co above bcc.", "Tb is calculated as trivalent, with its 4f electrons held in the core, so their moment and levels are left out. Its PAW file is pslibrary's, regenerated with an added f projector that was set by agreement with VASP.", "r²SCAN puts the magnetic metals Cr, Fe and Co too low in energy beside many of their compounds, so one that has been made can seem unstable, most of all where that element is among its competing phases.", "The ground state's values with spin–orbit coupling are our DFT code's without it, plus the changes that VASP finds in r²SCAN, since our DFT code can't add it with our PAW files that hold 4f electrons in the core.", "r²SCAN can give a metal moments that are too large, or that the real one lacks, and can choose the wrong order."], "caution": "The crystal's structure or ground state is in some doubt; see the notes after the results.", "values": {"filled_shells": {"Tb 5d": {"electrons_per_atom": 2.3, "centre_eV": -2.18, "lower_mark_eV": -6.4, "upper_mark_eV": -0.4}, "Co 3d": {"electrons_per_atom": 7.8, "centre_eV": -2.18, "lower_mark_eV": -3.5, "upper_mark_eV": -0.8}, "Sn 5s": {"electrons_per_atom": 1.3, "centre_eV": -7.93, "lower_mark_eV": -8.9, "upper_mark_eV": -5.1}, "Sn 5p": {"electrons_per_atom": 3.2, "centre_eV": -2.68, "lower_mark_eV": -4.5, "upper_mark_eV": -0.8}}, "states_at_the_fermi_level_per_eV_per_atom": 0.51, "mean_states_per_eV_per_atom_in_ranges_from_the_fermi_level": {"−1.5 to 0 eV": 0.97, "−0.3 to 0 eV": 0.51, "0 to 0.3 eV": 0.57, "0 to 1.5 eV": 0.6}, "shares_at_the_fermi_level_percent": {"Co 3d": 44, "Tb 5d": 36, "Sn 5p": 12, "Sn 5s": 1, "the rest": 7}, "states_at_the_fermi_level_per_eV_per_atom_of_its_element": {"Tb 5d": 0.54, "Co 3d": 0.67, "Sn 5s": 0.01, "Sn 5p": 0.18}}, "structure": {"cell": {"a": 7.4, "b": 4.599, "c": 7.443}, "sites": [["Tb", "4c", 0.0248, 0.25, 0.2108], ["Co", "4c", 0.3437, 0.25, 0.9333], ["Sn", "4c", 0.2071, 0.25, 0.6029]], "relaxed_in": "r²SCAN", "starting_structure": "a calculated one from the Materials Project"}, "ground_state": {"method": "r²SCAN", "program": "our DFT code", "energy_above_hull_meV_per_atom": 64, "magnetic_order_without_4f_moments": "antiferromagnetic"}, "notes_on_the_results": {"notes": ["Within 1.5 eV of the Fermi level the density of states, per eV and atom and averaged over about 0.1 eV, is highest (1.79) at −1.15 eV. It stays above half of that from −1.98 to −0.73 eV, which reaches beyond those 1.5 eV. Within 1.5 eV of the Fermi level it is lowest (0.31) at +0.65 eV.", "The remaining notes are on the crystal's structure and ground state.", "Another structure of this formula, one built by analogy with a form of TbCoSi, in space group P4/nmm, lies 25 meV per atom below the crystal."]}, "run_times": {"this_property": ["Our DFT code, r²SCAN single point with density of states (12 atoms, 200 k-points, 1,134-point k-mesh for the density of states, spin-polarised): 2.4 min on 16 vCPUs (AMD EPYC)."]}}